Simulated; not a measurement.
{"formula": "Ag7Se", "space_group": "Fm-3m", "property": "electric field gradients and quadrupole couplings", "method": {"name": "r²SCAN", "program": "dft", "known_error": "In our tests on 74 crystals, 83 quadrupole couplings of various elements lay typically 10% from the measured ones, and within 25% four times in five, though small ones can be far off."}, "notes": ["The gradients are for atoms at rest. Vzz is the tensor's principal value of largest size. A site's number counts its element's sites in the structure's order."], "values": {"sites": {"Ag1": {"Vzz_1e21_V_per_m2": 0.0}, "Ag2": {"Vzz_1e21_V_per_m2": -2.54, "asymmetry": 0.02, "Vzz_axis": "along ⟨100⟩"}, "Se": {"Vzz_1e21_V_per_m2": 0.0}}}, "structure": {"cell": {"a": 8.297}, "sites": [["Ag", "4a", 0, 0, 0], ["Ag", "24d", 0, 0.25, 0.25], ["Se", "4b", 0.5, 0.5, 0.5]], "relaxed_in": "r²SCAN", "starting_structure": "a calculated one from the Alexandria database"}, "ground_state": {"method": "r²SCAN", "program": "dft", "energy_above_hull_meV_per_atom": 97, "magnetic_order": "none"}, "notes_on_the_results": {"notes": ["By Löwdin's projections, Ag2's d orbitals hold 9.88 electrons, and dxy + dx²−y² − (dxz + dyz)/2 − dz² is 0.00, with z along the axis of Vzz. These counts move charge from anions to cations, so they compare only between sites with like neighbours, and to about 0.03 electron. A positive imbalance makes Vzz more positive, but uneven p orbitals, which aren't counted, often outweigh it."]}, "run_times": {"this_property": ["r²SCAN single point with electric field gradients, 2 runs (8 atoms): 16 s (11×11×11 k-mesh) and 24 s (14×14×14 k-mesh) on 4 vCPUs (AMD EPYC).", "r²SCAN single point (8 atoms, 9×9×9 k-mesh): 11 s on 4 vCPUs (AMD EPYC).", "Together these used 3.4 vCPU-minutes."]}}